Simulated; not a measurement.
{"formula": "Ir2InB2", "space_group": "I4/mmm", "property": "electric field gradients and quadrupole couplings", "method": {"name": "r²SCAN", "program": "dft", "known_error": "These runs use's own PAW data, which differ from the ground state's."}, "notes": ["The gradients are for atoms at rest. Vzz is the tensor's principal value of largest size. A coupling is the size of eQVzz/h, for the isotope's tabulated quadrupole moment Q (Stone, IAEA, INDC(NDS)-0833, 2021).", "Spin–orbit coupling is left out, which can move the gradients at and beside Ir and In. In our tests it moved some heavy elements' by next to nothing, and Bi's in Bi₂Se₃ by over half."], "caution": "Some of these results are doubtful; see the notes after them.", "structure": {"cell": {"a": 2.945, "c": 14.547}, "sites": [["Ir", "4e", 0, 0, 0.3563], ["In", "2a", 0, 0, 0], ["B", "4d", 0, 0.5, 0.25]], "relaxed_in": "r²SCAN", "starting_structure": "a calculated one, made by putting other elements into a structure from the Materials Project or the Crystallography Open Database and relaxing it with the learned potential PET-OMat"}, "values": {"sites": {"Ir": {"Vzz_1e21_V_per_m2": -4.98, "asymmetry": 0.0, "Vzz_axis": "along c", "isotope": "191Ir", "quadrupole_coupling_size_MHz": 98.2, "highest_NQR_line_MHz": 49.1}, "In": {"Vzz_1e21_V_per_m2": -12.0, "asymmetry": 0.0, "isotope": "115In", "quadrupole_coupling_size_MHz": 224, "highest_NQR_line_MHz": 37.3}, "B": {"Vzz_1e21_V_per_m2": -1.25, "asymmetry": 0.0, "isotope": "11B", "quadrupole_coupling_size_MHz": 1.22, "highest_NQR_line_MHz": 0.612}}}, "ground_state": {"method": "r²SCAN", "program": "dft", "energy_above_hull_meV_per_atom": 13, "magnetic_order": "none"}, "notes_on_the_results": {"notes": ["By Löwdin's projections in the DFT code, Ir's d orbitals hold 7.89 electrons, and dxy + dx²−y² − (dxz + dyz)/2 − dz² is +0.13, with z along the axis of Vzz. These counts move charge from anions to cations, so they compare only between sites with like neighbours, and to about 0.03 electron. A positive imbalance makes Vzz more positive, but uneven p orbitals, which aren't counted, often outweigh it.", "The gradient at Ir is less sure than the known error says.", "At In and B, a coarser mesh of k-points may change the gradient by up to a quarter, or by 0.04 × 10²¹ V/m² where it is small."]}, "run_times": {"this_property": ["r²SCAN single point with electric field gradients (5 atoms, 6,400 k-points): 59 s on 4 vCPUs (Intel Xeon).", "r²SCAN single point with electric field gradients on a coarser k-mesh as a check (5 atoms, 2,700 k-points): 7 s on 4 vCPUs (AMD EPYC).", "r²SCAN single point (5 atoms, 1,600 k-points): 9 s on 4 vCPUs (AMD EPYC).", "Together these used 5.0 vCPU-minutes."]}}